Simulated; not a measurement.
{"formula": "K4Ac3PuO8", "space_group": "R-3m", "property": "electric field gradients and quadrupole couplings", "method": {"name": "r²SCAN+U (U = 1 eV on Pu)", "program": "dft", "known_error": "In our tests on 74 crystals, none a known magnet or with a U, 83 quadrupole couplings lay typically 10% from the measured ones, but small ones can be far off, and in four salts with nearly degenerate d orbitals Fe's Mössbauer splittings were mostly 1.6 to 3 times too large."}, "notes": ["The gradients are for atoms at rest. Vzz is the tensor's principal value of largest size. A coupling is the size of eQVzz/h, for the isotope's tabulated quadrupole moment Q (Stone, IAEA, INDC(NDS)-0833, 2021). A site's number counts its element's sites in the structure's order.", "Spin–orbit coupling is left out, which can move the gradients at and beside Pu. In our tests it moved some heavy elements' by next to nothing, and Bi's in Bi₂Se₃ by over half.", "We haven't compared a gradient at Ac with measurement, so the known error doesn't cover it.", "The remaining notes are on the crystal's structure and ground state.", "With spin–orbit coupling a gap in r²SCAN+U is usually too narrow, so it needn't be nearer the real one than the gap without.", "r²SCAN+U can choose the wrong magnetic order, or give one to a crystal that really has none."], "caution": "The crystal's structure or ground state is in some doubt; see the notes after the results.", "values": {"sites": {"K1": {"Vzz_1e21_V_per_m2": -0.82, "asymmetry": 0.09, "Vzz_axis": "at 43° to its shortest bond (to O)", "isotope": "39K", "quadrupole_coupling_size_MHz": 1.2, "highest_NQR_line_MHz": 0.6}, "K2": {"Vzz_1e21_V_per_m2": -1.95, "asymmetry": 0.36, "Vzz_axis": "at 42° to its shortest bond (to O)", "isotope": "39K", "quadrupole_coupling_size_MHz": 2.84, "highest_NQR_line_MHz": 1.45}, "Ac": {"Vzz_1e21_V_per_m2": 46.0, "asymmetry": 0.28}, "Pu": {"Vzz_1e21_V_per_m2": null}, "O1": {"Vzz_1e21_V_per_m2": 1.49, "asymmetry": 0.02, "isotope": "17O", "quadrupole_coupling_size_MHz": 0.922, "highest_NQR_line_MHz": 0.277}, "O2": {"Vzz_1e21_V_per_m2": 1.74, "asymmetry": 0.57, "isotope": "17O", "quadrupole_coupling_size_MHz": 1.08, "highest_NQR_line_MHz": 0.306}}}, "structure": {"cell": {"a": 7.588, "c": 18.751}, "sites": [["K", "3a", 0, 0, 0], ["K", "9e", 0.5, 0, 0], ["Ac", "9d", 0.5, 0, 0.5], ["Pu", "3b", 0, 0, 0.5], ["O", "6c", 0, 0, 0.233], ["O", "18h", 0.1607, 0.8393, 0.5649]], "relaxed_in": "r²SCAN+U (U = 1 eV on Pu)", "starting_structure": "a calculated one from the Alexandria database"}, "ground_state": {"method": "r²SCAN+U", "program": "dft", "energy_above_hull_meV_per_atom": 15, "magnetic_order": "ferromagnetic", "kind_of_order_is_decided_in_this_method": false}, "notes_on_the_results": {"notes": ["In 10²¹ V/m², Vzz comes out as +33.1 (asymmetry 0.22) at Pu. That isn't given as a value, since the f shell may be partly filled, and this calculation can't be relied on for which of its orbitals are filled.", "The gradients are those of the magnetic state, whose order, uneven filling of the orbitals or slight distortion can give a site a gradient or an asymmetry that the structure's symmetry forbids. Where it makes a site's atoms differ, the largest is given. Vzz runs from −1.95 to −1.83 at K2 and from +1.65 to +1.74 at O2. An NQR line leaves out the hyperfine field of that order, which would split it.", "The remaining notes are on the crystal's structure and ground state.", "The ground state's moments on plutonium are the spins alone, without the orbital moments that spin–orbit coupling brings. The real moments on plutonium, and their order, may be quite different, or they may vanish.", "The magnetic order is undecided, since the lowest states are too close to rank with confidence. The spins lie 7.6 Å or more apart and hardly couple, so they would be paramagnetic at all but the lowest temperatures.", "The gap depends on the order: in r²SCAN+U and on the same k-points, another state, with opposed spins and no net moment, has a gap that is 0.06 eV wider.", "An order of the f orbitals shifts atoms by up to 0.01 Å, which is averaged out in the structure that is given.", "The electrons with a U may settle in several states, and this is the lowest that a search found in this cell."]}, "run_times": {"this_property": ["r²SCAN+U single point with electric field gradients (16 atoms, 128 k-points, spin-polarised): 72 s on 16 vCPUs (Intel Xeon)."]}}